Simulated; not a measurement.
{"formula": "BiGeF5", "space_group": "P1", "property": "surface energy and band edges", "of": {"face": "(0 1 -1)", "terminations": ["half a plane of F, with Ge at 0.56 Å beneath it as cut", "half a plane of F, with F at 0.21 Å beneath it as cut"]}, "method": {"name": "r²SCAN on a slab", "program": "dft"}, "notes": ["The cut leaves half of one plane on each side, and a face that ends in a whole plane can have very different values.", "The slab's two sides differ, so its energy and stress are their means, and any pair of numbers is in the order of the terminations.", "The slab is bare and stoichiometric. A learned potential (PET-OMat) chose its cut.", "The values leave out spin–orbit coupling.", "The remaining notes are on the crystal's structure and ground state.", "Without spin–orbit coupling, the gap in r²SCAN of a compound of Pb, Bi or Po can be far wider than the real one, as it is in PbTe and Bi₂Te₃.", "With spin–orbit coupling a gap in r²SCAN is usually too narrow, so it needn't be nearer the real one than the gap without."], "caution": "Some of these results are doubtful; see the notes after them.", "structure": {"cell": {"a": 4.938, "b": 6.8, "c": 7.163, "alpha": 97.31, "beta": 107.9, "gamma": 93.8}, "sites": [["Bi", "1a", 0, 0, 0], ["Bi", "1a", 0.4874, 0.4942, 0.0231], ["Ge", "1a", 0.1819, 0.736, 0.4634], ["Ge", "1a", 0.7424, 0.2378, 0.561], ["F", "1a", 0.0941, 0.2777, 0.7887], ["F", "1a", 0.1046, 0.9684, 0.3376], ["F", "1a", 0.0682, 0.8384, 0.6738], ["F", "1a", 0.1177, 0.6597, 0.0518], ["F", "1a", 0.3078, 0.3032, 0.1862], ["F", "1a", 0.5937, 0.4268, 0.6988], ["F", "1a", 0.6308, 0.0429, 0.6954], ["F", "1a", 0.6102, 0.8367, 0.9966], ["F", "1a", 0.7506, 0.2293, 0.0717], ["F", "1a", 0.7841, 0.6256, 0.3326]], "relaxed_in": "r²SCAN", "starting_structure": "a calculated one from the Alexandria database", "slab": {"atoms": 112, "thickness_A": 20.7, "surface_cell": {"a": 9.13, "b": 9.88, "gamma": 75.5}}}, "values": {"mean_surface_energy_J_per_m2": null, "ionisation_energy_eV": null, "electron_affinity_eV": null}, "ground_state": {"method": "r²SCAN", "program": "dft", "energy_above_hull_meV_per_atom": 47, "magnetic_order": "none"}, "notes_on_the_results": {"notes": ["As cut, the slab has an electric field inside, from a polar cut or from charge that passes between its sides, and it wasn't relaxed. Another termination of this face needn't have one. Such a field tilts a slab's levels, and makes its energy depend on its thickness. So its figures are unreliable, and none is given as a value.", "The cut breaks 9.2 Bi–F (2.17 to 2.58 Å) bonds per nm², besides 2.3 Bi–F (2.67 Å) contacts, for the two new faces together.", "The remaining notes are on the crystal's structure and ground state.", "The crystal's relaxation moved far from the starting structure."], "on_the_method": {"known_error": "None applies, since it gives no value."}}, "run_times": {"this_property": ["The learned potential PET-OMat, first guess at the structure, which DFT may not use (14 atoms): 7 s on 4 vCPUs (AMD EPYC).", "The learned potential PET-OMat, screening and relaxations of candidate slabs, 6 runs (at most 128 atoms): from 2.4 min (1 face) to 9.9 min (14 faces) on 16 vCPUs, summing to 25 min.", "r²SCAN single point, 28 runs: from 11 s (28 atoms, 45 k-points) to 14 min (168 atoms, 28 k-points, cell with vacuum) on 16 vCPUs, summing to 62 min.", "r²SCAN single point, 6 runs (14 atoms): from 15 s (48 k-points) to 26 s (75 k-points) on 4 vCPUs, summing to 2.0 min.", "r²SCAN single point with band energies, 2 runs (14 atoms, bands at 1 k-point): 10 s (24 k-points) and 13 s (40 k-points) on 4 vCPUs (Intel Xeon).", "HSE06 single point with band energies (14 atoms, 24 k-points, bands at 3 k-points): 15 s on 16 vCPUs (AMD EPYC).", "Together these used 23 vCPU-hours.", "These runs were for 9 cuts of its faces together."]}}